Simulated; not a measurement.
{"formula": "ZnSO4·4H2O", "space_group": "P2_1/c", "property": "Bader charges", "method": {"name": "r²SCAN+rVV10, with Bader's analysis of the density", "program": "our DFT code", "known_error": "In our tests on over 100 crystals, our DFT code's and VASP's mean charges of an element differed by 0.01 e in the median, and by about 0.3 e at most, in perchlorates, where our DFT code's match a calculation with all the electrons."}, "notes": ["Sites are numbered by element in the order of the structure's list, and are given only where an element's atoms differ by 0.05 e or more.", "A Bader charge is not an oxidation state: in a salt it's usually smaller, and in an alloy it also counts how the atoms share the space.", "Our own script averages the atoms' charges, and gives any maximum of the density on a bond between two like atoms of a non-metal or metalloid to those atoms.", "The remaining notes are on the crystal's structure and ground state.", "In a crystal of molecules, the gap in r²SCAN+rVV10 was typically 35 to 45% narrower than by G₀W₀ in our tests."], "values": {"mean_charges_e": {"Zn": 1.47, "H": 0.64, "S": 4.07, "O": -1.33}, "charges_of_unlike_sites_e": {"O1": -1.25, "O2": -1.25, "O3": -1.41, "O4": -1.41, "O5": -1.22, "O6": -1.42, "O7": -1.42, "O8": -1.26}, "mean_basin_volumes_Å3": {"Zn": 8.7, "H": 1.8, "S": 3.5, "O": 15.7}}, "structure": {"cell": {"a": 5.807, "b": 13.381, "c": 9.78, "beta": 126.98}, "sites": [["Zn", "4e", 0.1508, 0.1032, 0.2215], ["H", "4e", 0.033, 0.7371, 0.7136], ["H", "4e", 0.1042, 0.087, 0.4757], ["H", "4e", 0.1328, 0.5176, 0.1742], ["H", "4e", 0.1391, 0.1928, 0.7222], ["H", "4e", 0.3382, 0.683, 0.0421], ["H", "4e", 0.359, 0.0838, 0.0448], ["H", "4e", 0.3622, 0.5957, 0.9427], ["H", "4e", 0.4869, 0.1804, 0.1589], ["S", "4e", 0.3718, 0.6094, 0.6759], ["O", "4e", 0.0191, 0.5783, 0.1484], ["O", "4e", 0.0285, 0.2493, 0.2149], ["O", "4e", 0.2369, 0.5519, 0.7413], ["O", "4e", 0.264, 0.5713, 0.5045], ["O", "4e", 0.3122, 0.1409, 0.0852], ["O", "4e", 0.3068, 0.716, 0.6712], ["O", "4e", 0.3095, 0.0942, 0.7066], ["O", "4e", 0.4323, 0.6196, 0.0565]], "relaxed_in": "r²SCAN+rVV10", "starting_structure": "a measured one from the Crystallography Open Database"}, "ground_state": {"method": "r²SCAN+rVV10", "program": "our DFT code", "energy_above_hull_meV_per_atom": 0, "magnetic_order": "none"}, "run_times": {"this_property": ["Our DFT code, r²SCAN+rVV10 single point with Bader charges (72 atoms, 80 k-points): 63 s on 16 vCPUs (Intel Xeon)."]}}